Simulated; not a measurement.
{"formula": "YCuTe2", "space_group": "P3m1", "property": "point defect", "of": {"defect": "Cu vacancy"}, "method": {"name": "HSE06 supercell at one k-point, with the atoms held where r²SCAN+rVV10 left them after a search in PBEsol, and corrected for its size", "program": "VASP 6.6.1, with our DFT code for the band gap and the permittivities, and pydefect 0.10.1 for the correction"}, "notes": ["Charges from +1 to −1 were calculated, in a supercell of 48 atoms whose images lie 11.0 Å apart. There, at one mean-value k-point, away from Γ, VASP relaxed six defect structures with PBEsol, and then, with r²SCAN+rVV10, the best at each charge that the defect held. A relaxation stops, often at its first step in the second functional, once it is predicted to gain under 4 meV more in the first or 8 meV in the second, and that gain is counted. One that runs out of steps may have up to 50 meV left. The size correction (after Kumagai and Oba) uses a static permittivity of 13.5 to 18.2 by axis.", "A shallow level's depth isn't the hybrid's own, since the model takes its mass and permittivity from the study in r²SCAN.", "The remaining notes are on the crystal's structure and ground state.", "r²SCAN+rVV10 puts Cu's and Ag's filled d levels too high, so such a compound's gap is typically 0.6 to 1.1 eV too narrow, and can close.", "With spin–orbit coupling a gap in r²SCAN+rVV10 is usually too narrow, so it needn't be nearer the real one than the gap without."], "caution": "Some of these results are doubtful; see the notes after them.", "values": {"host_band_gap_eV": 1.13, "stable_charges": [0, -1], "transition_levels": [{"charges": "0/-1", "above_valence_band_eV": 0.02, "below_conduction_band_eV": 1.1, "kind": "shallow acceptor"}]}, "structure": {"cell": {"a": 4.323, "c": 6.856}, "sites": [["Y", "1a", 0, 0, 0], ["Cu", "1b", "1/3", "2/3", 0.3732], ["Te", "1b", "1/3", "2/3", 0.7523], ["Te", "1c", "2/3", "1/3", 0.2771]], "relaxed_in": "r²SCAN+rVV10", "starting_structure": "a calculated one from the Open Quantum Materials Database"}, "ground_state": {"method": "r²SCAN+rVV10", "program": "our DFT code", "energy_above_hull_meV_per_atom": 29, "magnetic_order": "none"}, "notes_on_the_results": {"notes": ["VASP then ran HSE06 on two of the defect's structures and on the perfect cell, with the atoms held. Those are the states that were stable in r²SCAN or might become so, and the hybrid hasn't tested any other charge. The valence-band top is the perfect cell's highest level, moved by r²SCAN's step from its k-point to the true top, and the gap of 1.1 eV is HSE06's by our DFT code. These values leave out spin–orbit coupling, which narrows the ground state's gap by 0.23 eV.", "As the Fermi level rises through the gap, the defect's charge goes from 0 to −1. (0/−1) is shallow: no deeper state of its hole was found, and a hydrogen-like model with a calculated band mass of 0.42 free-electron masses binds it by roughly 0.021 eV. No positive state was found to be stable in the gap.", "Counting from the valence-band top, the study from r²SCAN+rVV10's energies, in the same gap, has (0/−1) shallow, about 0.021 eV from the valence-band top by a hydrogen-like model.", "At a charge of −1, its 4 nearest Te (at first 2.59 Å away) move about 0.05 Å inwards.", "In HSE06 some of the charge is in a band at a charge of 0, so that state is left out.", "These further numbers aren't settled. A state at a charge of 0 isn't counted, since some of the charge is in a band. If it is counted, then by HSE06's own states, at 0 and −1, (0/−1) lies 0.01 eV inside the valence band. The energy of so spread a hole depends on the cell. At its one k-point, the perfect crystal's highest filled level lies 0.24 eV below the valence-band top, and the hole gains up to 0.10 eV by exchange with itself.", "The remaining notes are on the crystal's structure and ground state.", "Another structure of this formula, one from the Materials Project in space group P2/m, lies 7 meV per atom below the crystal."], "on_the_method": {"known_error": "This sort of defect wasn't checked systematically, but donors' levels deeper than 0.1 eV were 0.3 eV from measured ones on average, and anion vacancies' 0.5 eV."}}, "run_times": {"this_property": ["Our DFT code, r²SCAN single point, 2 runs (4 atoms): 6 s (108 k-points) and 9 s (450 k-points) on 4 vCPUs (AMD EPYC).", "Our DFT code, r²SCAN single point with band energies, 3 runs (4 atoms, 243 k-points): from 10 s (bands at 12 k-points) to 15 s (bands at 142 k-points) on 4 vCPUs (AMD EPYC), summing to 36 s.", "Our DFT code, HSE06 single point with band energies (4 atoms, 196 k-points, bands at 3 k-points): 43 s on 16 vCPUs (AMD EPYC).", "Our DFT code, HSE06 single point (4 atoms, 196 k-points): 27 s on 16 vCPUs (AMD EPYC).", "Our DFT code, r²SCAN single point with band energies (4 atoms, 240 k-points, bands at 4 k-points): 5 s on 4 vCPUs (AMD EPYC).", "Our DFT code, r²SCAN DFPT Γ-point phonons, permittivity and Born charges with their ground state (4 atoms, 196 k-points, 700-point k-mesh for the density and further k-points of its own for the field's response): 81 s on 4 vCPUs (AMD EPYC).", "pydefect, finite-size charge corrections, 6 runs: 2 to 3 s each on 4 vCPUs (Intel Xeon), summing to 13 s.", "Its runs, timed or not, include those on the perfect crystal, and the semilocal search for the defect's structures."]}}